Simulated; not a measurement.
{"material": "amorphous Ge₃₉Si₁₀S₅₁", "family": "infrared chalcogenide glasses", "design": {"base": "S", "second": "Si", "second_percent": 10, "third": "Ge", "third_percent": 39, "fourth": null, "fourth_percent": 0}, "nominal_atomic_percent": {"Ge": 39.0, "S": 51.0, "Si": 10.0}, "method": "One cell of this glass, which learned potentials quenched from the melt and DFT then relaxed. One cell's values scatter about the glass's. The melts were cooled under a load, which was chosen to bring six trial glasses near their measured densities. So fast a quench leaves more disorder than a real glass has, and the composition may really crystallise or unmix. VASP then calculated the cells in r²SCAN+rVV10 at one k-point, without spin. A cell counts as relaxed if no force is over 0.15 eV/Å. A learned potential proposes how the ions follow a strain or a field, and directions in which it slides are pinned. That can leave one cell's modulus a fifth too high. The moduli are Voigt's averages, an upper bound. Neighbours are counted within 0.4 Å of the sum of their covalent radii but not across four-membered rings, and their means are over the atoms. The mean bond length averages each kind of bond's median. The formation energy is from the elements' crystals and molecules, whose runs had their own cutoff and k-meshes, with no correction. The electrons' responses are plain r²SCAN's. The spectrum is of independent electrons on a finer mesh, with the empty bands raised by HSE06's shift. Tauc's line is fitted where α is 100,000 to 400,000 per cm. The index is at 1550 nm, from that spectrum alone. The index leaves out the defects' absorption, below the Tauc gap or under 0.25 eV in r²SCAN. A nearly gapless cell's index can be a fifth from the others'.", "check_against_measurements": {"summary": "Against measurements on chalcogenide films and glasses, this method's mean error, and its root-mean-square error in a change, were: density 3% low and 4% (32 cases, and 1 with no value); Young's modulus 14% low and 20% (32 cases); index 7% high and 11% (18 cases); dielectric constant κ 4% high and 24% (8 cases, and 2 with no value); Tauc gap 22% low and 29% (27 cases). Over amorphous materials of all sorts, they were 1% high and 2% for 50 bond lengths, and 1% high and 13% for 53 coordination numbers. Between like materials the Tauc gap did no better than predicting no change. There were too few cases to judge dielectric constant κ. No formation energy or thermal conductivity was compared.", "properties": {"density": {"bar": "met", "least_change_taken_as_resolved": "10%"}, "Young's modulus": {"bar": "missed, with an error in a change of 20%, against a bar of 13% and 44% for predicting no change", "least_change_taken_as_resolved": "22%"}, "refractive index": {"bar": "missed, with an error in a change of 11%, against a bar of 3.5% and 22% for predicting no change", "least_change_taken_as_resolved": "13%"}, "mean bond length": {"bar": "missed, with an error in a change of 2.7% among films, against a bar of 2% and 22% for predicting no change", "least_change_taken_as_resolved": "4%"}, "mean coordination number": {"bar": "missed, with an error in a change of 13% (15% among films), against a bar of 10% and 69% for predicting no change", "least_change_taken_as_resolved": "17%"}}, "failed": {"Tauc gap, between like materials": "an error in a change of 29%, against a bar of 9% and 24% for predicting no change"}}, "atoms_in_the_cell": {"Ge": 39, "S": 51, "Si": 10}, "density_g_per_cm3": 3.314, "youngs_modulus_gpa": 34.171, "mean_coordination": 2.92, "mean_bond_length_angstrom": 2.313, "formation_energy_ev_per_atom": -0.276, "static_dielectric_constant": 14.948, "refractive_index": 3.088, "tauc_gap_ev": 0.662, "bulk_modulus_gpa": 22.273, "shear_modulus_gpa": 13.731, "electronic_dielectric_constant": 8.606, "hse06_gap_between_levels_at_gamma_ev": 1.095, "failures": [], "structure_from_the_learned_potential": {"cubic_cell_side_angstrom": 13.366, "positions_angstrom": {"Ge": [[10.964, 9.726, 11.831], [5.06, 5.609, 0.911], [8.355, 4.111, 11.848], [11.673, 10.103, 0.847], [7.134, 0.288, 12.909], [10.811, 8.445, 5.192], [5.865, 2.764, 2.718], [1.661, 4.774, 3.289], [12.856, 3.564, 2.837], [8.68, 7.176, 13.002], [9.244, 10.032, 1.275], [10.073, 2.685, 5.912], [2.159, 9.703, 1.694], [7.236, 13.247, 4.883], [7.442, 9.662, 7.32], [12.25, 2.707, 7.422], [4.01, 2.588, 7.375], [5.993, 3.972, 12.63], [1.226, 11.846, 9.264], [6.148, 11.488, 6.309], [4.673, 5.172, 4.672], [13.255, 9.218, 7.417], [3.286, 10.664, 8.67], [11.011, 1.136, 10.597], [12.659, 9.166, 9.941], [8.643, 1.73, 11.372], [1.31, 11.685, 5.375], [8.856, 7.816, 2.17], [8.284, 1.648, 3.122], [7.918, 6.021, 10.07], [8.213, 8.039, 5.565], [3.175, 0.487, 6.028], [8.358, 1.158, 6.943], [2.898, 6.374, 1.861], [7.794, 11.671, 2.634], [7.423, 1.366, 9.267], [5.087, 9.894, 10.305], [5.113, 2.174, 9.589], [13.26, 8.462, 2.022]], "S": [[10.722, 7.194, 3.204], [3.685, 7.99, 10.527], [0.574, 2.602, 5.731], [6.438, 5.062, 2.651], [11.566, 4.225, 10.984], [12.968, 4.696, 0.732], [10.172, 10.658, 4.366], [0.024, 7.103, 10.545], [1.549, 6.062, 5.152], [7.182, 12.403, 9.538], [9.493, 4.162, 0.496], [1.692, 2.94, 12.056], [6.685, 6.553, 6.479], [12.899, 13.029, 4.751], [2.251, 9.103, 7.439], [5.635, 7.61, 0.067], [12.183, 12.109, 1.702], [2.504, 11.796, 2.76], [1.478, 13.175, 12.834], [2.774, 4.37, 7.882], [3.43, 8.251, 2.947], [10.096, 13.295, 7.759], [5.609, 2.04, 0.417], [13.356, 9.726, 4.107], [8.981, 4.516, 5.118], [4.824, 4.105, 10.705], [10.438, 12.113, 10.926], [11.056, 7.25, 12.857], [10.336, 1.526, 3.959], [10.027, 6.92, 9.509], [9.393, 10.006, 8.403], [0.855, 1.751, 2.135], [11.796, 1.612, 13.052], [1.101, 0.731, 9.443], [2.076, 6.894, 13.221], [7.18, 8.331, 3.573], [8.656, 9.566, 12.377], [4.896, 0.338, 4.28], [4.866, 10.273, 4.902], [8.231, 4.094, 8.544], [0.594, 10.638, 11.05], [13.137, 11.578, 7.588], [5.712, 11.57, 1.658], [8.684, 0.148, 1.397], [4.24, 0.517, 10.884], [5.857, 3.353, 6.003], [3.422, 3.386, 3.745], [3.363, 10.176, 13.186], [6.058, 8.598, 8.65], [12.706, 5.008, 7.602], [4.463, 12.509, 7.543]], "Si": [[11.453, 6.366, 10.934], [7.548, 4.669, 6.654], [4.52, 11.713, 3.384], [3.688, 8.166, 12.597], [9.21, 11.957, 9.174], [11.432, 3.772, 13.067], [0.637, 1.673, 0.08], [1.073, 4.497, 6.534], [12.067, 11.405, 3.709], [2.212, 1.028, 11.247]]}}, "structure_relaxed_by_dft": {"cubic_cell_side_angstrom": 13.351, "positions_angstrom": {"Ge": [[10.874, 9.516, 12.19], [4.986, 5.543, 0.801], [8.268, 4.055, 11.955], [11.771, 10.146, 1.098], [6.991, 0.208, 12.812], [10.619, 8.709, 5.605], [6.033, 2.755, 2.726], [1.737, 4.707, 3.237], [13.078, 3.28, 2.674], [8.65, 7.13, 0.097], [9.416, 10.073, 1.85], [10.104, 2.814, 5.712], [2.292, 9.651, 1.573], [7.416, 13.154, 4.992], [7.279, 9.874, 7.671], [12.247, 2.906, 7.39], [3.952, 2.684, 7.3], [5.916, 3.832, 12.662], [0.962, 11.565, 8.676], [6.133, 11.558, 6.376], [4.821, 5.234, 4.605], [12.393, 9.162, 7.498], [2.613, 10.185, 7.423], [11.012, 1.106, 10.636], [12.311, 9.073, 10.029], [8.595, 1.704, 11.386], [1.743, 11.652, 5.032], [9.085, 7.791, 2.641], [8.639, 2.286, 2.383], [7.79, 5.804, 10.032], [8.106, 8.203, 6.033], [3.391, 0.486, 5.947], [8.394, 1.398, 7.016], [2.891, 6.344, 1.782], [7.993, 12.001, 2.672], [7.311, 1.33, 9.32], [4.118, 9.787, 9.567], [4.978, 2.064, 9.524], [0.049, 8.49, 2.169]], "S": [[10.994, 7.347, 3.828], [3.358, 7.753, 10.351], [0.658, 2.713, 5.788], [6.438, 5.105, 2.541], [11.422, 4.222, 11.019], [13.029, 4.702, 0.713], [10.356, 10.866, 4.623], [13.198, 7.074, 10.55], [1.604, 6.113, 5.001], [7.224, 12.39, 9.621], [9.56, 4.105, 0.631], [1.452, 2.733, 11.58], [6.882, 6.599, 7.111], [13.324, 13.111, 4.776], [1.176, 8.431, 7.263], [5.57, 7.457, 13.079], [12.297, 12.202, 1.849], [2.726, 11.774, 2.759], [1.19, 12.961, 12.468], [2.795, 4.534, 7.846], [3.578, 8.227, 2.83], [10.13, 0.197, 7.909], [5.484, 1.929, 0.502], [0.184, 9.803, 4.211], [8.901, 4.651, 5.005], [4.841, 4.006, 10.676], [10.565, 12.109, 10.95], [11.036, 7.192, 13.065], [10.252, 1.556, 3.79], [9.79, 7.06, 9.794], [9.391, 10.19, 8.351], [1.318, 1.747, 1.771], [11.776, 1.584, 13.14], [1.091, 0.48, 8.959], [1.967, 6.982, 13.191], [7.278, 8.04, 3.98], [8.634, 9.557, 12.915], [5.179, 0.306, 4.21], [4.904, 10.23, 4.989], [8.588, 4.021, 8.473], [0.668, 10.425, 10.591], [12.443, 11.392, 7.457], [5.98, 11.355, 1.74], [8.72, 0.282, 1.124], [4.089, 0.408, 10.818], [5.948, 3.457, 6.037], [3.598, 3.408, 3.737], [3.423, 10.163, 12.977], [6.204, 8.889, 9.337], [12.691, 5.21, 7.504], [4.603, 12.699, 7.568]], "Si": [[11.292, 6.344, 11.06], [7.656, 4.693, 6.714], [4.765, 11.649, 3.424], [3.612, 8.116, 12.402], [9.289, 12.096, 9.265], [11.501, 3.73, 13.093], [0.65, 1.539, 13.175], [1.106, 4.654, 6.485], [12.296, 11.517, 3.855], [2.003, 0.787, 10.882]]}}, "run_times": ["melt and quench on a learned NEP in LAMMPS, and an anneal on PET-MAD-S 1.6, 6 runs (100 atoms): 1,423 to 1,471 s each on 4 vCPUs (AMD EPYC).", "r²SCAN+rVV10 relaxation in VASP, 6 runs (100 atoms): 451 to 1,882 s each on 16 vCPUs (AMD EPYC).", "r²SCAN response to a field in VASP, 4 runs (100 atoms): 1,420 to 2,083 s each on 16 vCPUs (AMD EPYC, Intel Xeon).", "r²SCAN+rVV10 force constants in VASP, 4 runs (100 atoms): 397 to 1,100 s each on 16 vCPUs (AMD EPYC, Intel Xeon).", "r²SCAN+rVV10 elastic constants in VASP, 6 runs (100 atoms): 708 to 1,444 s each on 16 vCPUs (AMD EPYC, Intel Xeon).", "HSE06 levels in VASP, 4 runs (100 atoms): 108 to 185 s each on 16 vCPUs (AMD EPYC, Intel Xeon).", "r²SCAN optical spectrum in VASP, 4 runs (100 atoms): 402 to 553 s each on 16 vCPUs (AMD EPYC, Intel Xeon)."]}